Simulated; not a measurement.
{"formula": "PrGaO3", "space_group": "Pnma", "property": "refractive index and optical absorption", "method": {"name": "r²SCAN by independent particles, moved to HSE06's gap, without excitons, local fields, phonons or spin–orbit coupling", "program": "our DFT code"}, "notes": ["The 4f electrons of Pr are held in the core, so every transition from or to them is missing, and the real crystal can absorb light below these onsets.", "The remaining notes are on the crystal's structure and ground state.", "Pr is calculated as trivalent, with its 4f electrons held in the core, so their moment and levels are left out. Its PAW file is pslibrary's, regenerated with an added f projector that was set by agreement with VASP.", "Pr's filled 4f level can really lie above the anions' bands, and narrow the gap greatly.", "The gap in r²SCAN is usually too narrow, unless a real 4f level lies inside it."], "caution": "The crystal's structure or ground state is in some doubt; see the notes after the results.", "structure": {"cell": {"a": 5.505, "b": 7.757, "c": 5.477}, "sites": [["Pr", "4c", 0.0358, 0.25, 0.4913], ["Ga", "4a", 0, 0, 0], ["O", "4c", 0.4863, 0.25, 0.5746], ["O", "8d", 0.2178, 0.5403, 0.7187]], "relaxed_in": "r²SCAN", "starting_structure": "a calculated one from the Materials Project"}, "values": {"refractive_index_at_long_wavelengths": 2.04, "electronic_permittivity": 4.18, "refractive_index_at_589_nm": 2.08, "refractive_index_at_589_nm_by_polarisation": {"along a": 2.08, "along b": 2.06, "along c": 2.1}, "birefringence_at_long_wavelengths": 0.035, "birefringence_at_589_nm": 0.037, "abbe_number": 45, "onset_of_direct_absorption_at_1_per_μm_eV": 5.67, "onset_above_band_gap_eV": 0.14, "onset_of_direct_absorption_at_10_per_μm_eV": 6.27, "direct_absorption_at_589_nm_per_μm": 0, "efficiency_of_an_ideal_solar_cell_0.5_μm_thick_by_direct_absorption_percent": 0.0}, "ground_state": {"method": "r²SCAN", "program": "our DFT code", "energy_above_hull_meV_per_atom": 0, "magnetic_order_without_4f_moments": "none"}, "notes_on_the_results": {"notes": ["Every transition is moved up by 1.00 eV, which makes the least direct gap 5.57 eV, as in HSE06. The band gap in HSE06 is 5.52 eV, and without phonons nothing is absorbed between the two.", "The transition across r²SCAN's least direct gap, at Γ, is forbidden or nearly so: its Kane energy 2|p|²/m is under 0.01 eV. The first transition at that point whose mean Kane energy is 1 eV or more lies 0.09 eV higher.", "Some polarisation reaches 1 per μm at 5.63 eV, and at 5.77 eV all of them do, a spread of 0.14 eV. By axis, it is first reached at 5.63 eV along a, 5.68 eV along b and 5.77 eV along c.", "Up to 13 eV, the mean ε₂, smoothed, has a peak of 8.0 at 8.8 eV.", "The onsets share the error of HSE06's gap. In our tests on crystals other than halides to which it gave 4 to 6 eV, HSE06 missed 14 measured band gaps by 0.4 eV on average, nearly always too narrow, and 28 edges of absorption by as much, either way.", "The remaining notes are on the crystal's structure and ground state.", "Only estimates put some other structures of this formula higher, so one may still be lower. They rest partly on a stored DFT result in VASP's r²SCAN, shifted by a fit to the scale of our DFT code's r²SCAN, and partly on structures that a learned potential relaxed, and DFT didn't."], "on_the_method": {"known_error": "We have no test with 4f electrons held in the core, and in our tests on 54 other crystals with direct gaps over 1.2 eV, it missed the refractive index measured below the gap by 3% on average."}}, "run_times": {"this_property": ["Our DFT code, HSE06 single point with band energies (20 atoms, 24 k-points, bands at 5 k-points): 1.7 min on 16 vCPUs (Intel Xeon).", "Our DFT code, r²SCAN single point with independent-particle optics, 2 runs (20 atoms, 72 k-points): 19 s (1 k-point for the optics, 56 empty bands) and 3.8 min (74 empty bands) on 4 vCPUs (AMD EPYC).", "Together these used 44 vCPU-minutes."]}}